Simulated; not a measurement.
{"formula": "CePa3N4", "space_group": "Cmmm", "property": "relaxed structure and formation energy", "method": {"name": "r²SCAN", "program": "dft", "known_error": "On compounds of Pa to Cm in our tests, with or without rVV10, it missed over 50 measured formation enthalpies by 0.07 to 0.08 eV per atom and 147 volumes by 2.2% on average. Its competing phases and elements may have used any of our builds. Put on one zero, their energies agreed within 0.13 meV per atom in nine of ten, but about one magnetic run in fifty ended in another state."}, "notes": ["A learned potential took the relaxation's first steps, and DFT finished it. No distortion of lower symmetry was looked for, except any that an order of spins or orbitals brings, so the crystal may be unstable against one.", "The values with spin–orbit coupling rest on a further run, with no atom moved. All the others leave it out. With Pa to Cm we haven't tested the coupling's effect on the formation energy against measurement, and it can differ much between functionals and between programs.", "The hull is built from a list of measured and predicted phases of these elements, in the same method. Most of those were relaxed by a learned potential and then loosely by DFT, which in a few left the potential's cell as it was.", "In our tests the cohesive energies of Th to Cm missed by up to 1 eV per atom.", "The states at the Fermi level are averaged over about 0.1 eV.", "A label such as Pa1 counts that element's sites, in the structure's order.", "The formation energy is relative to fcc Ce, tetragonal Pa and N₂ molecules.", "Our list of phases has no other structure of this formula, so none was compared.", "Few compounds of Pa have been made, so a missing competing phase is likelier than usual.", "r²SCAN leaves the 4f electron of trivalent Ce at the Fermi level, which can make an insulator a metal. A partly filled 4f shell has several states in r²SCAN, and a calculation can end in one that is up to 0.1 eV per atom above the lowest.", "Protactinium has no stable isotope, so this crystal is radioactive.", "DFT can miss strong correlation in the 5f bands of protactinium, so the real states at the Fermi level may be quite different."], "values": {"formation_energy_eV_per_atom": -1.778, "energy_above_hull_meV_per_atom": 9, "cohesive_energy_eV_per_atom": 7.06, "band_gap_eV": 0.0, "states_at_fermi_level_per_eV_per_atom": 0.64, "unenhanced_sommerfeld_coefficient_mJ_per_K2_per_mol_of_atoms": 1.5, "density_g_per_cm3": 12.07, "volume_Å3_per_atom": 15.3, "magnetic_order": "none", "formation_energy_with_spin_orbit_eV_per_atom": -1.798, "band_gap_with_spin_orbit_eV": 0.0, "states_at_fermi_level_with_spin_orbit_per_eV_per_atom": 0.64, "dimensions_of_bonding": 3, "is_polar": false, "nearest_neighbours_Å": {"Pa–N": 2.42, "Ce–N": 2.54}, "neighbours": {"Ce": "6 N (2 at 2.54 and 4 at 2.55 Å), 10 Pa at 3.51 Å and 2 Ce at 3.51 Å [CeN₆ octahedron]", "Pa1": "6 N (4 at 2.42 and 2 at 2.43 Å), 2 Ce at 3.51 Å and 10 Pa at 3.51 Å [PaN₆ octahedron, angles 87 to 93°]", "Pa2": "6 N at 2.48 Å, 8 Pa at 3.51 Å and 4 Ce at 3.51 Å [PaN₆ octahedron]", "N1": "4 Pa (2 at 2.42 and 2 at 2.48 Å) and 2 Ce at 2.55 Å", "N2": "5 Pa (1 at 2.43 and 4 at 2.48 Å) and 1 Ce at 2.54 Å"}, "lowest_mixture_of_other_formulas": [{"formula": "PaN", "space_group": "Fm-3m", "share_of_atoms": 0.5, "formation_energy_eV_per_atom": -1.785, "structure_is_from": "the Materials Project"}, {"formula": "CePaN2", "space_group": "R-3m", "share_of_atoms": 0.5, "formation_energy_eV_per_atom": -1.789, "structure_is_by_analogy": true}], "energy_above_that_mixture_meV_per_atom": 9}, "structure": {"cell": {"a": 7.016, "b": 9.931, "c": 3.513}, "sites": [["Ce", "2a", 0, 0, 0], ["Pa", "2b", 0.5, 0, 0], ["Pa", "4f", 0.25, 0.25, 0.5], ["N", "4h", 0.2636, 0, 0.5], ["N", "4i", 0, 0.2558, 0]], "relaxed_in": "r²SCAN", "before_relaxation": {"source": "a calculated one from the Alexandria database", "space_group": "Cmmm", "cell": {"a": 7.011, "b": 9.95, "c": 3.527}, "sites": [["Ce", "2a", 0, 0, 0], ["Pa", "2b", 0.5, 0, 0], ["Pa", "4f", 0.25, 0.25, 0.5], ["N", "4h", 0.2628, 0, 0.5], ["N", "4i", 0, 0.2553, 0]]}}, "notes_on_the_results": {"notes": ["Through its 6 N, Ce shares edges with 2 Ce and 10 Pa, and corners with 6 Pa. Through its 6 N, Pa1 shares edges with 2 Ce and 10 Pa, and corners with 6 Ce. Through its 6 N, Pa2 shares edges with 4 Ce and 8 Pa, and corners with 6 Pa (Pa–N–Pa 176 to 177°).", "No lower state came from starting with parallel or opposed spins."]}, "run_times": {"relaxation_and_ground_state": ["The learned potential PET-MAD, first guess at the structure, which DFT may not use (8 atoms): 10 s on 4 vCPUs (Intel Xeon).", "r²SCAN single point, 8 runs (8 atoms): from 10 s (80 k-points, spin-polarised) to 38 s (250 k-points, spin-polarised, light settings) on 4 vCPUs (Intel Xeon), summing to 2.2 min.", "r²SCAN single point, 5 runs (16 atoms, spin-polarised, light settings): from 9 s (180 k-points) to 22 s (128 k-points) on 16 vCPUs, summing to 74 s.", "r²SCAN relaxation, 2 runs (8 atoms): 12 s (324 k-points, 5 steps) and 15 s (686 k-points, 4 steps) on 16 vCPUs (Intel Xeon).", "r²SCAN single point with band energies (8 atoms, 384 k-points, bands at 328 k-points): 13 s on 16 vCPUs (Intel Xeon).", "r²SCAN single point with density of states (8 atoms, 128 k-points, 1,024-point k-mesh for the density of states): 20 s on 4 vCPUs (Intel Xeon).", "r²SCAN+SOC single point with density of states (8 atoms, 128 k-points, 1,024-point k-mesh for the density of states): 21 s on 16 vCPUs (Intel Xeon).", "Together these used 47 vCPU-minutes."]}}